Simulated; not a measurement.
{"formula": "Ti2TaRh5", "space_group": "Pbam", "property": "plasma frequency and Fermi velocity", "method": {"name": "r²SCAN", "program": "The DFT code and BoltzTraP2 26.3.1", "known_error": "In our tests on 28 metals, its plasma frequencies missed the measured ones by 13% in the median and were mostly too high, most of all in the magnets Fe and FeSn, at 1.7 and 2.6 times the measured."}, "notes": ["BoltzTraP2 interpolated the bands from 396 irreducible k-points. The sums over the Fermi surface are at 300 K, without spin–orbit coupling. The plasma frequency is Drude's, unscreened. All electrons are taken to have one mean free path λ, which isn't calculated. Correlations that make electrons heavier are left out."], "structure": {"cell": {"a": 5.408, "b": 10.557, "c": 4.144}, "sites": [["Ti", "4g", 0.1622, 0.3539, 0], ["Ta", "2b", 0, 0, 0.5], ["Rh", "2d", 0, 0.5, 0.5], ["Rh", "4g", 0.1909, 0.1077, 0], ["Rh", "4h", 0.1015, 0.7632, 0.5]], "relaxed_in": "r²SCAN", "starting_structure": "a calculated one from the Alexandria database"}, "values": {"plasma_frequency_eV": 2.61, "rms_fermi_velocity_1e5_m_per_s": 3.53, "resistivity_times_mean_free_path_1e-16_ohm_m2": 27.3, "lowest_plasma_frequency_eV": 2.24, "highest_plasma_frequency_eV": 2.92, "resistivity_times_mean_free_path_along_best_axis_1e-16_ohm_m2": 21.5, "resistivity_times_mean_free_path_along_worst_axis_1e-16_ohm_m2": 38.8}, "ground_state": {"method": "r²SCAN", "program": "dft", "energy_above_hull_meV_per_atom": 17, "magnetic_order": "none"}, "notes_on_the_results": {"notes": ["The plasma frequency is 2.92 eV along b, 2.62 along c and 2.24 along a, with a root mean square of 2.61. On their own k-mesh, these sums have 0.31 states per eV and atom at the Fermi level.", "The resistivity times λ is 21.5 × 10⁻¹⁶ Ω m² along b, 26.4 along c and 38.8 along a, with a harmonic mean of 27.3."]}, "run_times": {"this_property": ["r²SCAN single point with band energies, 5 runs (16 atoms, 192 k-points): from 15 s (bands at 64 k-points) to 41 s (bands at 320 k-points) on 16 vCPUs (AMD EPYC), summing to 2.2 min.", "BoltzTraP2, band interpolation and Boltzmann transport, 3 runs (16 atoms): from 4 s (8 bands, 64 irreducible k-points) to 4 s (10 bands, 396 irreducible k-points) on 4 vCPUs (Intel Xeon), summing to 12 s.", "Together these used 35 vCPU-minutes."]}}